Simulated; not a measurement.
{"series": "Monolayers with Ag on the site of a cation beside O on the site of an anion", "what_changes": "the host", "about": "These values are gathered from the members' own records, and the series may have further members that aren't given here. A pair of members is compared in the methods that have both. The methods disagree on it if two put it in opposite orders, each by more than any stated margin, and it's otherwise too close to tell if one is within that margin. Signs are counted likewise. A percentage is null where the mean size is within the margin. Agreement between methods doesn't show that they're right.", "quantities": [{"quantity": "the neutral defect's formation energy, with every element from its own phase, in eV", "methods_and_checks": ["Plane-wave DFT, of single defects or pairs in free-standing monolayers, in cells of 72 to 252 sites at Γ, with no spin–orbit coupling. Each charge's lowest shape and spin was searched for, and charged cells are corrected to a lone defect. HSE06, r²SCAN+rVV10 and rev-vdW-DF2 are relaxed on their own lattices. The screened hybrid, whose exact exchange follows the sheet's screening, is a single point on HSE06's structure. X_Y is X on a site of Y, v a vacancy, ad an adatom and i an interstitial. The levels missed their lab check, by about 15% of the gap against 12 that were measured on substrates, and ordered those no better than chance. HSE06's type of doping was right in 24 of 26 cases. No formation energy was checked against a measurement."], "members": [{"member": "Ag_B–O_N in h-BN", "note": "The defect bends or strains the whole cell, so its energies depend on the cell's size, and a substrate would change them.", "HSE06": 5.51, "r²SCAN+rVV10": 5.5, "rev-vdW-DF2": 5.18}, {"member": "Ag_Pt–O_Se in PtSe₂", "note": "Its reservoir is a metal that HSE06 suits poorly.", "HSE06": 3.47, "r²SCAN+rVV10": 2.45, "rev-vdW-DF2": 2.12}], "agreement": {"margin": 0.1, "all methods": {"on_each_member's_sign": {"agree": 2, "disagree": 0}, "on_each_pair's_order": {"agree": 1, "disagree": 0}}, "r²SCAN+rVV10 against HSE06": {"on_each_member's_sign": {"agree": 2, "disagree": 0}, "on_each_pair's_order": {"agree": 1, "disagree": 0}, "mean_difference": -0.515, "mean_absolute_difference_as_percent_of_the_mean_size": 11.5, "mean_absolute_difference_in_changes_between_members_as_percent_of_their_mean_size": 49.5}, "rev-vdW-DF2 against HSE06": {"on_each_member's_sign": {"agree": 2, "disagree": 0}, "on_each_pair's_order": {"agree": 1, "disagree": 0}, "mean_difference": -0.84, "mean_absolute_difference_as_percent_of_the_mean_size": 18.7, "mean_absolute_difference_in_changes_between_members_as_percent_of_their_mean_size": 50.0}}}, {"quantity": "the (+1/0) level, in eV above the middle of each method's own gap", "methods_and_checks": ["Plane-wave DFT, of single defects or pairs in free-standing monolayers, in cells of 72 to 252 sites at Γ, with no spin–orbit coupling. Each charge's lowest shape and spin was searched for, and charged cells are corrected to a lone defect. HSE06, r²SCAN+rVV10 and rev-vdW-DF2 are relaxed on their own lattices. The screened hybrid, whose exact exchange follows the sheet's screening, is a single point on HSE06's structure. X_Y is X on a site of Y, v a vacancy, ad an adatom and i an interstitial. The levels missed their lab check, by about 15% of the gap against 12 that were measured on substrates, and ordered those no better than chance. HSE06's type of doping was right in 24 of 26 cases. No formation energy was checked against a measurement."], "members": [{"member": "Ag_B–O_N in h-BN", "note": "HSE06's gap is 5.67 eV.", "HSE06": -2.77, "screened hybrid": -2.5, "r²SCAN+rVV10": -2.94, "rev-vdW-DF2": -2.6}, {"member": "Ag_Pt–O_Se in PtSe₂", "note": "HSE06's gap is 1.98 eV.", "HSE06": -0.93, "screened hybrid": -0.89, "r²SCAN+rVV10": -0.95, "rev-vdW-DF2": -0.89}], "agreement": {"margin": 0.1, "all methods": {"on_each_member's_sign": {"agree": 2, "disagree": 0}, "on_each_pair's_order": {"agree": 1, "disagree": 0}}, "screened hybrid against HSE06": {"on_each_member's_sign": {"agree": 2, "disagree": 0}, "on_each_pair's_order": {"agree": 1, "disagree": 0}, "mean_difference": 0.155, "mean_absolute_difference_as_percent_of_the_mean_size": 8.4, "mean_absolute_difference_in_changes_between_members_as_percent_of_their_mean_size": 12.5}, "r²SCAN+rVV10 against HSE06": {"on_each_member's_sign": {"agree": 2, "disagree": 0}, "on_each_pair's_order": {"agree": 1, "disagree": 0}, "mean_difference": -0.095, "mean_absolute_difference_as_percent_of_the_mean_size": 5.1, "mean_absolute_difference_in_changes_between_members_as_percent_of_their_mean_size": 8.2}, "rev-vdW-DF2 against HSE06": {"on_each_member's_sign": {"agree": 2, "disagree": 0}, "on_each_pair's_order": {"agree": 1, "disagree": 0}, "mean_difference": 0.105, "mean_absolute_difference_as_percent_of_the_mean_size": 5.7, "mean_absolute_difference_in_changes_between_members_as_percent_of_their_mean_size": 7.1}}}, {"quantity": "the (0/-1) level, in eV above the middle of each method's own gap", "methods_and_checks": ["Plane-wave DFT, of single defects or pairs in free-standing monolayers, in cells of 72 to 252 sites at Γ, with no spin–orbit coupling. Each charge's lowest shape and spin was searched for, and charged cells are corrected to a lone defect. HSE06, r²SCAN+rVV10 and rev-vdW-DF2 are relaxed on their own lattices. The screened hybrid, whose exact exchange follows the sheet's screening, is a single point on HSE06's structure. X_Y is X on a site of Y, v a vacancy, ad an adatom and i an interstitial. The levels missed their lab check, by about 15% of the gap against 12 that were measured on substrates, and ordered those no better than chance. HSE06's type of doping was right in 24 of 26 cases. No formation energy was checked against a measurement."], "members": [{"member": "Ag_B–O_N in h-BN", "note": "HSE06's gap is 5.67 eV.", "HSE06": 0.49, "screened hybrid": 0.7, "r²SCAN+rVV10": 0.39, "rev-vdW-DF2": 0.5}, {"member": "Ag_Pt–O_Se in PtSe₂", "note": "HSE06's gap is 1.98 eV.", "HSE06": 0.0, "screened hybrid": 0.1, "r²SCAN+rVV10": 0.14, "rev-vdW-DF2": 0.19}], "agreement": {"margin": 0.1, "all methods": {"on_each_member's_sign": {"agree": 1, "disagree": 0, "too_close_to_tell": 1}, "on_each_pair's_order": {"agree": 1, "disagree": 0}}, "screened hybrid against HSE06": {"on_each_member's_sign": {"agree": 1, "disagree": 0, "too_close_to_tell": 1}, "on_each_pair's_order": {"agree": 1, "disagree": 0}, "mean_difference": 0.155, "mean_absolute_difference_as_percent_of_the_mean_size": 63.3, "mean_absolute_difference_in_changes_between_members_as_percent_of_their_mean_size": 22.4}, "r²SCAN+rVV10 against HSE06": {"on_each_member's_sign": {"agree": 1, "disagree": 0, "too_close_to_tell": 1}, "on_each_pair's_order": {"agree": 1, "disagree": 0}, "mean_difference": 0.02, "mean_absolute_difference_as_percent_of_the_mean_size": 49.0, "mean_absolute_difference_in_changes_between_members_as_percent_of_their_mean_size": 49.0}, "rev-vdW-DF2 against HSE06": {"on_each_member's_sign": {"agree": 1, "disagree": 0, "too_close_to_tell": 1}, "on_each_pair's_order": {"agree": 1, "disagree": 0}, "mean_difference": 0.1, "mean_absolute_difference_as_percent_of_the_mean_size": 40.8, "mean_absolute_difference_in_changes_between_members_as_percent_of_their_mean_size": 36.7}}}]}